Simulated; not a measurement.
{"formula": "Sc5PS5", "space_group": "C2/m", "property": "Bader charges", "method": {"name": "r²SCAN, with Bader's analysis of the density", "program": "our DFT code", "known_error": "In our tests on over 100 crystals, our DFT code's and VASP's mean charges of an element differed by 0.01 e in the median, and by about 0.3 e at most, in perchlorates, where our DFT code's match a calculation with all the electrons."}, "notes": ["Sites are numbered by element in the order of the structure's list, and are given only where an element's atoms differ by 0.05 e or more.", "A Bader charge is not an oxidation state: in a salt it's usually smaller, and in an alloy it also counts how the atoms share the space.", "Our own script averages the atoms' charges, and gives any maximum of the density on a bond between two like atoms of a non-metal or metalloid to those atoms.", "Electrons between the atoms, as in an electride, count as an atom's unless the density has a maximum there."], "values": {"mean_charges_e": {"Sc": 1.75, "P": -1.86, "S": -1.38}, "charges_of_unlike_sites_e": {"S1": -1.32, "S2": -1.4, "S3": -1.39}, "mean_basin_volumes_Å3": {"Sc": 10.4, "P": 26.6, "S": 26.9}}, "structure": {"cell": {"a": 11.688, "b": 5.209, "c": 7.362, "beta": 108.35}, "sites": [["Sc", "2a", 0, 0, 0], ["Sc", "4i", 0.3367, 0, 0.6655], ["Sc", "4i", 0.3406, 0, 0.1738], ["P", "2b", 0, 0.5, 0], ["S", "2d", 0, 0.5, 0.5], ["S", "4i", 0.1698, 0, 0.3327], ["S", "4i", 0.171, 0, 0.8391]], "relaxed_in": "r²SCAN", "starting_structure": "a calculated one from the Alexandria database"}, "ground_state": {"method": "r²SCAN", "program": "our DFT code", "energy_above_hull_meV_per_atom": 0, "magnetic_order": "none"}, "run_times": {"this_property": ["Our DFT code, r²SCAN single point with Bader charges (11 atoms, 450 k-points): 15 s on 16 vCPUs (AMD EPYC)."]}}